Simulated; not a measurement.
{"formula": "RbAuS", "space_group": "Cmcm", "property": "effective masses", "method": {"name": "r²SCAN+rVV10 without spin–orbit coupling or phonons, as the bare bands' conductivity masses, averaged over each edge's carriers at 300 K", "program": "The DFT code and BoltzTraP2 26.3.1", "known_error": "In our tests against HSE06 with spin–orbit coupling, r²SCAN's mean masses were 8% off for the electrons of 12 semiconductors and 13% off for the holes of nine, which were mostly too light."}, "notes": ["A carrier's mass is the harmonic mean over directions.", "The distance to the next band is the least at one k-point, among the states within 0.1 eV of the edge.", "Spin–orbit coupling on its heavy atoms can change the masses markedly.", "Coordinates of k are in the reciprocal axes of the conventional cell.", "The remaining notes are on the crystal's structure and ground state.", "The gap in r²SCAN+rVV10 is typically 20 to 30% too narrow, by our tests.", "With spin–orbit coupling a gap in r²SCAN+rVV10 is usually too narrow, so it needn't be nearer the real one than the gap without."], "caution": "The crystal's structure or ground state is in some doubt; see the notes after the results.", "values": {"electron_mass_mₑ": 0.47, "electron_masses_by_direction_mₑ": {"along c": 0.25, "along b": 0.74, "along a": 0.94}, "electron_density_of_states_mass_mₑ": 0.78, "effective_density_of_conduction_states_at_300_K_per_cm3": 1.7e+19, "conduction_bottom_at": "near k = (0, 0.11, 0)", "distance_to_the_next_conduction_band_eV": 0.14, "hole_mass_mₑ": 1.1, "hole_masses_by_direction_mₑ": {"along c": 0.58, "along a": 1.4, "along b": 3.4}, "hole_density_of_states_mass_mₑ": 1.2, "effective_density_of_valence_states_at_300_K_per_cm3": 3.5e+19, "valence_top_at": "zone-boundary point k = (0, 1, 0)", "distance_to_the_next_valence_band_eV": 0.88}, "structure": {"cell": {"a": 6.546, "b": 8.118, "c": 6.503}, "sites": [["Rb", "4c", 0, 0.3756, 0.25], ["Au", "4a", 0, 0, 0], ["S", "4c", 0, 0.7962, 0.25]], "relaxed_in": "r²SCAN+rVV10", "starting_structure": "a calculated one from the Alexandria database"}, "ground_state": {"method": "r²SCAN+rVV10", "program": "dft", "energy_above_hull_meV_per_atom": 0, "magnetic_order": "none"}, "notes_on_the_results": {"notes": ["The remaining notes are on the crystal's structure and ground state.", "The crystal's relaxation moved far from the starting structure.", "Learned potentials relaxed some other structures of this formula and put them higher, and DFT didn't calculate them, so one may still be lower."]}, "run_times": {"this_property": ["r²SCAN+rVV10 single point with band energies, 2 runs (6 atoms, 60 k-points): 7 s (bands at 1 k-point) and 12 s (bands at 60 k-points) on 4 vCPUs (Intel Xeon).", "r²SCAN+rVV10 single point with band energies, 5 runs (6 atoms, 60 k-points): from 7 s (bands at 242 k-points) to 14 s (bands at 320 k-points) on 16 vCPUs (Intel Xeon), summing to 56 s.", "BoltzTraP2, band interpolation and Boltzmann transport (6 atoms, 4 bands, 759 irreducible k-points): 31 s on 4 vCPUs (AMD EPYC).", "Together these used 18 vCPU-minutes."]}}